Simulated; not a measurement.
{"formula": "Rb2AgPdF6", "space_group": "Fm-3m", "property": "a calculation that gave no result", "of": {"calculation": "magnetocrystalline anisotropy", "settings": {"functional": "r2SCAN", "self-consistent": false}}, "method": {"name": "magnetocrystalline anisotropy, for the crystal as relaxed in r²SCAN", "program": "dft"}, "notes": ["The remaining notes are on the crystal's structure and ground state.", "Without a U, r²SCAN can turn an insulating oxide or halide with moments into a metal.", "r²SCAN can give a metal moments that are too large, or that the real one lacks, and can choose the wrong order."], "caution": "The crystal's structure or ground state is in some doubt; see the notes after the results.", "structure": {"cell": {"a": 8.675}, "sites": [["Rb", "8c", 0.25, 0.25, 0.25], ["Ag", "4a", 0, 0, 0], ["Pd", "4b", 0.5, 0.5, 0.5], ["F", "24e", 0.2616, 0, 0]], "relaxed_in": "r²SCAN", "starting_structure": "a calculated one from the Materials Project"}, "ground_state": {"method": "r²SCAN", "program": "dft", "energy_above_hull_meV_per_atom": 0, "magnetic_order": "ferromagnetic"}, "notes_on_the_results": {"notes": ["No orbital moments are given, since the spins' response to spin–orbit coupling could not be solved. By its cubic symmetry the crystal has no anisotropy of second order.", "The remaining notes are on the crystal's structure and ground state.", "The Pd ions lie on a symmetry axis and, by a rough count from the net moment, may have their d level partly filled. Uniform strains that split it led to no clearly lower state, but no run started from a Jahn–Teller distortion that alternates from ion to ion. So r²SCAN could have missed a gap that needs such a distortion, or an order of the orbitals or charges."]}, "run_times": {"this_calculation": ["r²SCAN single point with force-theorem magnetic anisotropy, stopped by an error (10 atoms, 6×6×6 k-mesh, spin-polarised): 13 s on 16 vCPUs (Intel Xeon)."]}}